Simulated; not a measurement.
{"formula": "RbFeMo2O8", "space_group": "P-3m1", "property": "relaxed structure and ground state", "method": {"name": "RPBE", "program": "dft", "in_general": "The crystal is relaxed with density functional theory in a plane-wave PAW code, using RPBE, a GGA functional, with spin. DFT starts from a learned potential's guess (PET-MAD or PET-OMat) where that lies near the starting structure, and from the starting structure too where the guess goes far. A few collinear magnetic orders are tried wherever a moment survives, and the relaxation keeps the starting symmetry unless such an order lowers it. All this is at 0 K, for perfectly ordered crystals, without zero-point energy, spin–orbit coupling, a Hubbard U or long-range dispersion forces."}, "caution": "Some of these results are doubtful; see the notes after them.", "structure": {"cell": {"a": 5.803, "c": 8.376}, "sites": [["Rb", "1a", 0, 0, 0], ["Fe", "1b", 0, 0, 0.5], ["Mo", "2d", "1/3", "2/3", 0.2906], ["O", "2d", "1/3", "2/3", 0.0826], ["O", "6i", 0.1633, 0.8367, 0.3565]], "relaxed_in": "RPBE", "starting_structure": "a calculated one from the Materials Project", "before_relaxation": {"space_group": "P-3m1", "cell": {"a": 5.788, "c": 7.877}, "sites": [["Rb", "1a", 0, 0, 0], ["Fe", "1b", 0, 0, 0.5], ["Mo", "2d", "1/3", "2/3", 0.2791], ["O", "2d", "1/3", "2/3", 0.0568], ["O", "6i", 0.1614, 0.8386, 0.3486]]}}, "values": {"volume_Å3_per_atom": 20.36, "density_g_per_cm3": 3.13, "formation_energy_eV_per_atom": -1.841, "band_gap_eV": 1.33, "least_direct_gap_eV": 1.34, "magnetic_order": "antiferromagnetic", "net_spin_moment_μB_per_formula_unit": 0.0, "largest_atomic_spin_moment_μB": 3.84}, "notes_on_the_results": {"notes": ["Relaxed RbFeMo₂O₈: space group P-3m1, 12 atoms in the primitive cell, 20.36 Å³ per atom, 3.13 g/cm³", "Neighbours: Rb has 12 O (6 at 3.41 and 6 at 3.42 Å). Fe has 6 O at 2.03 Å [FeO₆ octahedron]. Mo has 4 O (1 at 1.74 and 3 at 1.80 Å) [MoO₄ tetrahedron]. O1 has 1 Mo at 1.74 Å and 3 Rb at 3.42 Å. O2 has 1 Mo at 1.80 Å, 1 Fe at 2.03 Å (Mo–O–Fe 162°) and 1 Rb at 3.41 Å. The shortest Fe–Mo distance is 3.78 Å.", "Formation energy: −1.841 eV per atom, from bcc Rb (space group Im-3m), ferromagnetic bcc Fe (space group Im-3m), bcc Mo (space group Im-3m) and O₂ molecules.", "Magnetism: antiferromagnetic, with no net moment. Spins are opposed in 2/3 of the Fe–Fe pairs at 5.80 Å and in all at 8.38 Å. The spins form alternating (011) layers, 4.3 Å apart. The moments within atomic spheres, whose radii are about 0.4 of each atom's shortest bond and so grow with it, are Fe ±3.84, O2 ±0.07 μB.", "This is the lowest state found from five collinear starts. On the structure relaxed from parallel spins, rougher runs with fewer k-points give the states these energies in meV per Fe, by the share of Fe–Fe pairs that are opposed: this order (2/3 at 5.80 Å and all at 8.38 Å), −9.0; 2/3 at 5.80 Å and none at 8.38 Å, −8.8; none at 5.80 Å and all at 8.38 Å, 0.0; parallel, 0. With the full k-points, and relaxed only where that promised a gain, this state lies 8.8 meV per Fe below parallel spins. Relaxing this order promised next to no gain, so its structure is the one to which the parallel start relaxed. The list leaves out the state without moments, which lies at +1571.", "By our own fit to the orders' energies, the Fe–Fe pairs at 5.80 Å favour opposed spins, yet this order has 1/3 of them parallel. So a non-collinear order, which this search leaves out, is likely to be lower.", "Band gap (RPBE): 1.33 eV, indirect. The least direct gap is 1.34 eV. That is in the zone of the magnetic cell, which is twice as large as the crystal's primitive cell and folds its bands."]}, "run_times": {"this_calculation": ["RPBE single point, 9 runs: from 5 s (12 atoms, 36 k-points, light settings) to 20 s (24 atoms, 24 k-points, spin-polarised, light settings) on 4 vCPUs, summing to 1.9 min.", "RPBE single point (24 atoms, 144 k-points, spin-polarised): 17 s on 16 vCPUs (AMD EPYC).", "RPBE relaxation (12 atoms, 100 k-points, spin-polarised, 9 steps): 22 s on 4 vCPUs (AMD EPYC).", "RPBE relaxation (12 atoms, 100 k-points, spin-polarised, 2 steps): 6 s on 16 vCPUs (AMD EPYC).", "RPBE single point with band energies, 3 runs (24 atoms, 144 k-points, spin-polarised): from 16 s (bands at 10 k-points) to 37 s (bands at 63 k-points) on 16 vCPUs (AMD EPYC), summing to 70 s.", "Together these used 34 vCPU-minutes."]}}